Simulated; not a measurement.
{"material": "amorphous Zr₅₉Si₂₆Al₁₅", "family": "amorphous metals", "design": {"base": "Zr", "second": "Si", "second_percent": 26, "third": "Al", "third_percent": 15, "fourth": null, "fourth_percent": 0}, "nominal_atomic_percent": {"Al": 15.0, "Si": 26.0, "Zr": 59.0}, "method": "One cell of this glass, which learned potentials quenched from the melt and DFT then relaxed. One cell's values scatter about the glass's. So fast a quench leaves more disorder than a real glass has, and the composition may really crystallise or unmix. VASP then calculated the cells in r²SCAN at one k-point, without spin. A cell counts as relaxed if no force is over 0.15 eV/Å. For the moduli, our DFT code relaxed the atoms of this cell further, to a tolerance of 0.01 eV/Å, in r²SCAN at one k-point, at VASP's volume and with spin treated as in VASP. No atom moved by more than 0.02 Å. Our DFT code then relaxed the atoms again under each of six strains, at ±1%. A cell gives no moduli if an atom then moves by over 0.15 Å. One k-point is coarse for a metal, so a finer mesh could move the moduli either way. The moduli are Voigt's averages, an upper bound. Neighbours are counted within the mean of their solid-angle shells, and their means are over the atoms. The mean bond length averages each kind of bond's median. The formation energy is from the elements' crystals and molecules, whose runs had their own cutoff and k-meshes, with no correction.", "check_against_measurements": {"summary": "Against measurements on amorphous metals, this method's mean error, and its root-mean-square error in a change, were: density 3% high and 9% (31 cases); Young's modulus 9% low and 17% (58 cases, and 2 with no value). Over amorphous materials of all sorts, they were 1% high and 2% for 50 bond lengths, and 1% high and 13% for 53 coordination numbers. No formation energy or thermal conductivity was compared. Magnetisations were compared almost only for alloys rich in Fe, Co and Ni. The spins start parallel, so a dilute alloy can keep a moment here and really be no ferromagnet, as Co₄₅Y₅₅ did, with 0.12 T. Moduli for which DFT relaxed the atoms under strain, as here, weren't compared with measurements. In those that were, a learned potential proposed how the atoms shift, which relaxes them less fully, and so gives stiffer values. So this record's method is probably further below measured moduli, on average, than that comparison shows.", "properties": {"density": {"bar": "missed, with an error in a change of 9%, against a bar of 5.5% and 80% for predicting no change", "least_change_taken_as_resolved": "10%"}, "Young's modulus": {"bar": "unchecked", "least_change_taken_as_resolved": "22%"}}}, "atoms_in_the_cell": {"Al": 14, "Si": 25, "Zr": 57}, "density_g_per_cm3": 5.49, "youngs_modulus_gpa": 107.751, "mean_coordination": 11.729, "mean_bond_length_angstrom": 3.043, "formation_energy_ev_per_atom": -0.497, "bulk_modulus_gpa": 109.749, "shear_modulus_gpa": 40.315, "failures": [], "structure_from_the_learned_potential": {"cubic_cell_side_angstrom": 12.39, "positions_angstrom": {"Al": [[9.446, 5.883, 11.692], [9.613, 0.119, 6.445], [12.208, 4.119, 3.53], [11.207, 11.518, 0.724], [12.191, 8.9, 8.135], [5.735, 6.691, 4.029], [0.876, 7.98, 10.556], [4.384, 7.582, 2.228], [1.215, 6.558, 8.275], [11.806, 0.3, 4.952], [6.835, 5.685, 5.96], [5.465, 10.153, 8.996], [10.713, 7.209, 6.483], [10.136, 0.491, 9.305]], "Si": [[9.677, 8.982, 2.62], [7.369, 12.11, 1.788], [4.941, 2.152, 9.378], [4.248, 0.194, 1.51], [2.829, 11.706, 11.905], [1.816, 8.232, 2.923], [2.935, 4.071, 6.217], [8.202, 10.596, 5.354], [12.386, 5.76, 1.474], [5.912, 8.971, 0.569], [8.77, 1.997, 2.391], [10.083, 5.266, 4.552], [7.129, 3.013, 6.186], [6.53, 1.601, 11.245], [11.471, 2.617, 12.316], [4.83, 6.794, 12.306], [11.995, 4.532, 8.579], [2.79, 4.427, 11.676], [1.762, 1.266, 7.644], [9.084, 8.725, 10.36], [1.407, 10.537, 10.043], [8.032, 4.991, 9.658], [3.497, 2.313, 2.513], [5.235, 7.682, 8.591], [4.399, 11.157, 6.772]], "Zr": [[7.63, 6.961, 1.555], [9.467, 9.899, 7.783], [7.859, 11.243, 10.004], [1.137, 8.13, 5.647], [1.957, 11.592, 5.818], [0.492, 0.699, 10.956], [3.42, 12.21, 9.206], [11.083, 10.364, 10.526], [9.954, 2.547, 4.793], [9.316, 4.63, 7.149], [11.015, 7.906, 0.273], [6.605, 9.734, 3.116], [9.557, 11.761, 3.213], [6.138, 9.046, 6.31], [11.529, 1.476, 2.341], [9.106, 0.856, 12.209], [4.259, 0.025, 4.165], [2.182, 6.879, 0.586], [6.119, 2.045, 1.596], [0.995, 9.842, 0.352], [7.933, 7.306, 7.972], [10.219, 3.387, 10.17], [8.51, 7.651, 4.75], [0.174, 5.134, 11.198], [2.404, 3.585, 8.887], [3.741, 9.153, 11.099], [11.664, 2.19, 7.385], [5.513, 4.295, 11.028], [8.525, 10.015, 0.392], [5.708, 11.516, 12.045], [3.756, 6.544, 6.574], [12.312, 11.602, 7.897], [7.882, 3.795, 0.019], [3.465, 10.128, 1.821], [10.962, 9.853, 5.328], [1.697, 2.228, 4.679], [10.633, 6.777, 9.335], [2.393, 5.623, 3.75], [6.828, 12.142, 7.379], [2.867, 9.157, 8.024], [6.871, 7.362, 10.806], [10.175, 4.345, 1.634], [7.152, 0.849, 4.481], [3.735, 9.109, 4.753], [7.775, 2.313, 8.882], [4.614, 4.705, 1.628], [5.635, 4.613, 8.117], [3.653, 1.906, 11.916], [4.453, 1.677, 6.778], [1.621, 0.311, 1.844], [1.342, 3.439, 1.269], [3.438, 6.37, 9.994], [11.619, 7.231, 3.522], [4.937, 3.616, 4.535], [0.254, 5.023, 6.063], [7.643, 4.307, 3.545], [0.182, 10.403, 3.199]]}}, "structure_relaxed_by_dft": {"cubic_cell_side_angstrom": 12.384, "positions_angstrom": {"Al": [[9.432, 5.934, 11.659], [9.661, 0.102, 6.469], [12.193, 4.08, 3.555], [11.095, 11.366, 0.898], [12.233, 8.982, 8.141], [5.68, 6.685, 4.047], [0.882, 7.997, 10.584], [4.298, 7.544, 2.242], [1.198, 6.593, 8.276], [11.807, 0.336, 4.963], [7.022, 5.835, 5.918], [5.434, 10.196, 8.956], [10.637, 7.247, 6.401], [10.027, 0.413, 9.292]], "Si": [[10.337, 9.314, 2.56], [7.163, 12.051, 1.935], [4.928, 2.203, 9.344], [4.296, 0.21, 1.43], [2.827, 11.704, 11.872], [1.909, 8.236, 2.942], [2.933, 4.001, 6.195], [8.21, 10.528, 5.363], [0.022, 5.699, 1.498], [5.839, 8.94, 0.535], [8.74, 2.035, 2.378], [10.1, 5.33, 4.563], [7.132, 3.146, 6.159], [6.496, 1.645, 11.195], [11.117, 2.686, 12.377], [4.734, 6.796, 12.29], [12.051, 4.512, 8.593], [2.709, 4.4, 11.673], [1.852, 1.379, 7.41], [9.133, 8.588, 10.558], [1.394, 10.584, 10.081], [8.016, 4.932, 9.647], [3.501, 2.316, 2.435], [5.201, 7.708, 8.64], [4.46, 11.155, 6.717]], "Zr": [[7.251, 6.632, 1.403], [9.524, 9.87, 7.836], [7.876, 10.967, 10.046], [1.175, 8.096, 5.669], [1.992, 11.557, 5.871], [0.308, 0.643, 11.241], [3.361, 12.262, 9.151], [11.07, 10.349, 10.599], [9.907, 2.574, 4.812], [9.367, 4.641, 7.141], [11.073, 7.867, 0.314], [6.425, 9.654, 3.191], [9.499, 11.786, 3.287], [6.195, 8.892, 6.306], [11.444, 1.493, 2.332], [8.996, 0.686, 12.233], [4.385, 0.007, 4.088], [2.123, 6.89, 0.578], [6.128, 2.113, 1.539], [1.02, 9.843, 0.401], [7.954, 7.35, 8.045], [10.215, 3.332, 10.048], [8.621, 7.781, 4.325], [0.081, 5.123, 11.219], [2.432, 3.576, 8.888], [3.735, 9.158, 11.037], [11.631, 2.203, 7.32], [5.503, 4.307, 11.007], [8.427, 9.873, 0.616], [5.722, 11.489, 11.955], [3.73, 6.513, 6.595], [12.346, 11.725, 8.014], [8.035, 3.692, 12.304], [3.503, 10.157, 1.823], [11.05, 9.908, 5.356], [1.74, 2.183, 4.562], [10.705, 6.82, 9.294], [2.374, 5.542, 3.752], [6.918, 12.017, 7.332], [2.85, 9.193, 7.994], [6.809, 7.287, 10.816], [10.084, 4.572, 1.808], [7.155, 0.904, 4.531], [3.74, 9.124, 4.792], [7.733, 2.285, 8.786], [4.514, 4.712, 1.598], [5.67, 4.75, 8.088], [3.641, 1.915, 11.864], [4.55, 1.685, 6.727], [1.649, 0.306, 1.814], [1.205, 3.333, 1.198], [3.396, 6.35, 9.981], [11.813, 7.229, 3.537], [4.934, 3.627, 4.47], [0.267, 5.042, 6.076], [7.632, 4.297, 3.572], [0.426, 10.521, 3.34]]}}, "run_times": ["tight r²SCAN relaxation in our DFT code, 6 runs (96 to 104 atoms): 22 to 67 s each on 16 vCPUs (AMD EPYC, Intel Xeon).", "r²SCAN relaxations in our DFT code at a strain of each sign, 24 runs (96 to 104 atoms): 31 to 112 s each on 16 vCPUs (AMD EPYC, Intel Xeon)."]}